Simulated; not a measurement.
{"formula": "CoNi7Si8", "space_group": "P-1", "property": "core-level shift in X-ray photoemission", "of": {"line": "Co 2p", "reference": "CoTe₂, in space group 164"}, "method": {"name": "r²SCAN without spin–orbit coupling, with a core electron lifted to the Fermi level on one atom in a supercell of 64 atoms, and the valence electrons relaxed (ΔSCF). Our own script subtracts the reference crystal's result", "program": "VASP 6.6.1", "known_error": "In our tests on 43 lines of metals it missed the measured shifts by 0.3 eV on average, and Pd's and Pt's in intermetallics were about 0.6 too high."}, "notes": ["A positive shift is a higher binding energy than the reference's. The initial-state part is from the level's depth in the ground state, and the screening part is positive where the hole is screened less well than in the reference. Satellites, vibrations and surfaces are left out.", "The level's depth is from the crystal's own cell, and the screening part from two runs of the supercell with the same settings, with the hole and without. There the hole's atom is a species of its own, and the others may have softer PAW files.", "The reference was calculated at its structure as relaxed in r²SCAN+rVV10.", "The remaining notes are on the crystal's structure and ground state.", "r²SCAN puts the magnetic metals Cr, Fe and Co too low in energy beside many of their compounds, so one that has been made can seem unstable, most of all where that element is among its competing phases."], "structure": {"cell": {"a": 7.584, "b": 7.594, "c": 8.358, "alpha": 114.41, "beta": 114.36, "gamma": 95.2}, "sites": [["Co", "2i", 0.0947, 0.2865, 0.374], ["Ni", "2i", 0.0367, 0.3459, 0.8735], ["Ni", "2i", 0.1533, 0.9639, 0.1242], ["Ni", "2i", 0.2126, 0.9029, 0.6225], ["Ni", "2i", 0.2856, 0.5969, 0.3752], ["Ni", "2i", 0.3476, 0.5366, 0.8774], ["Ni", "2i", 0.4047, 0.2145, 0.6269], ["Ni", "2i", 0.4658, 0.1552, 0.1263], ["Si", "2i", 0.0152, 0.4361, 0.6228], ["Si", "2i", 0.0686, 0.9912, 0.3747], ["Si", "2i", 0.1823, 0.265, 0.1284], ["Si", "2i", 0.2335, 0.8173, 0.873], ["Si", "2i", 0.262, 0.6828, 0.1252], ["Si", "2i", 0.3176, 0.2359, 0.8755], ["Si", "2i", 0.4259, 0.51, 0.6218], ["Si", "2i", 0.4865, 0.0684, 0.3751]], "relaxed_in": "r²SCAN", "starting_structure": "an ordered model of a disordered alloy, made by putting other elements into a structure from the Materials Project or the Crystallography Open Database and relaxing it with the learned potential PET-OMat"}, "values": {"binding_energy_from_the_fermi_level_eV": 778.55, "binding_energy_shift_eV": 0.49, "initial_state_part_eV": 0.5, "screening_part_eV": -0.01, "counted_from": "the Fermi level", "reference_counted_from": "the Fermi level"}, "ground_state": {"method": "r²SCAN", "program": "our DFT code", "energy_above_hull_meV_per_atom": 2, "magnetic_order": "none"}, "run_times": {"this_property": ["VASP, r²SCAN ground state with its core levels, 2 runs: 1.9 min (3 atoms, 3,600 k-points) and 91 min (32 atoms, 294 k-points) on 16 vCPUs (AMD EPYC).", "VASP, r²SCAN ΔSCF core-level binding energy from a ground state and a core-hole run, 2 runs: 18 min (54 atoms, 25 k-points) and 36 min (64 atoms, 32 k-points) on 16 vCPUs.", "Together these used 39 vCPU-hours.", "Its runs, timed or not, include those on its reference."]}}